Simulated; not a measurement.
{"formula": "Al2W3O12", "space_group": "Pbcn", "property": "orbital make-up of the electronic states", "method": {"name": "r²SCAN, with Löwdin's projections of the states", "program": "our DFT code", "known_error": "In our tests on 61 crystals, our DFT code and VASP agreed within 0.05 eV on a centre and 1 point on a share nine times in ten, but another choice of orbitals often changes a share by 10 to 60% of itself, and typically moves a centre by 0.1 eV, or by 0.3 for an early metal's d and 0.7 for a metal's p."}, "notes": ["Our DFT code projects the states on free atoms' orbitals, made orthogonal by Löwdin's method, and our own script averages over energy, so counts and shares are approximate.", "A shell's centre is the mean energy of the middle 80% of its filled states, over all its element's atoms, and its marks are the means around their 10% and 90% points. Its count includes its share of the bonds, so a formally empty shell has one too.", "What a shell has below the lowest energy that is counted, as in the 2s bands of N, O and F, is left out, so its count can be short.", "Energies are from the valence-band top, and states are counted down to −12 eV. A shell may have gaps between its marks, so its centre is a mean and needn't be a level. Weight in a distant band can pull a mark far out, and the centre too.", "The shares of the highest filled and the lowest empty state are means over any states that are degenerate with them. Those within 0.3 eV can differ, since a flatter band nearby can outweigh that state.", "The rest of the states lies in shells that aren't named, such as most elements' outer s, or in no orbital, as between the atoms. Most metals' empty p shells aren't projected on, so their neighbours' counts and shares take in part of that weight.", "These states are calculated without spin–orbit coupling, which would split W 5d.", "The remaining notes are on the crystal's structure and ground state.", "In a wide-gap oxide of Ti, V, Nb, Ta, Mo or W, the gap in r²SCAN is typically 0 to 15% below the measured edge of absorption, by our tests."], "values": {"filled_shells": {"Al 3p": {"electrons_per_atom": 0.6, "centre_eV": -4.46, "lower_mark_eV": -5.0, "upper_mark_eV": -2.3}, "W 5d": {"electrons_per_atom": 3.2, "centre_eV": -3.77, "lower_mark_eV": -5.2, "upper_mark_eV": -2.4}, "O 2p": {"electrons_per_atom": 4.9, "centre_eV": -2.28, "lower_mark_eV": -4.9, "upper_mark_eV": -0.4}}, "shares_within_0.3_eV_of_the_valence_band_top_percent": {"O 2p": 98, "W 5d": 1, "the rest": 1}, "shares_within_0.3_eV_of_the_conduction_band_bottom_percent": {"W 5d": 60, "O 2p": 31, "Al 3p": 2, "the rest": 7}, "shares_of_the_highest_filled_state_percent": {"O 2p": 99, "the rest": 1}, "shares_of_the_lowest_empty_state_percent": {"W 5d": 61, "O 2p": 29, "Al 3p": 2, "the rest": 8}}, "structure": {"cell": {"a": 12.607, "b": 9.075, "c": 9.158}, "sites": [["Al", "8d", 0.1195, 0.2502, 0.0346], ["W", "4c", 0, 0.5239, 0.25], ["W", "8d", 0.1448, 0.1029, 0.3805], ["O", "8d", 0.0208, 0.1815, 0.4263], ["O", "8d", 0.0642, 0.3652, 0.8818], ["O", "8d", 0.0961, 0.4099, 0.1651], ["O", "8d", 0.1394, 0.0902, 0.9076], ["O", "8d", 0.1703, 0.1369, 0.193], ["O", "8d", 0.2444, 0.1818, 0.4922]], "relaxed_in": "r²SCAN", "starting_structure": "a calculated one from the Materials Project"}, "ground_state": {"method": "r²SCAN", "program": "our DFT code", "energy_above_hull_meV_per_atom": 12, "magnetic_order": "none"}, "notes_on_the_results": {"notes": ["The remaining notes are on the crystal's structure and ground state.", "The crystal's relaxation began in space group P2_1 with 68 atoms in the primitive cell, and ended within 0.03 Å of the higher symmetry of space group Pbcn."]}, "run_times": {"this_property": ["Our DFT code, r²SCAN single point with density of states (68 atoms, 3×3×3 k-mesh, 180-point k-mesh for the density of states): 4.8 min on 16 vCPUs (AMD EPYC)."]}}